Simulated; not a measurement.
{"property": "core-level binding energies and their shifts (XPS)", "surface": "bare CoSi₂(111), ending in a Si–Co–Si trilayer", "species": "CF2 (difluorocarbene), adsorbed whole. Its C is bonded to 1 Co and 1 Si of the surface.", "structure_from": "r²SCAN+rVV10 in our DFT code relaxed it, after a search with a learned potential. It's the lowest structure found in which the adsorbate stays whole, but the search also met a lower product of a reaction. In that functional it lies at -2.52 eV from the clean slab and the free adsorbate.", "series": ["Core levels after adsorption of CFx on bare CoSi₂(111), ending in a Si–Co–Si trilayer, changing the number of F", "Core levels after adsorption of CF2 on bare silicides and aluminides, changing the compound"], "slab": "The slab was cut from the bulk crystal, with 3 Si–Co–Si trilayers. The lowest is held at the bulk's places. Here its cell has 54 Si, 27 Co, C and 2 F in all, on 1.10 nm², which makes 0.91 of the added species per nm².", "definition": "A binding energy is the energy that takes one electron out of that atom's core shell, with the other electrons relaxed and the nuclei held, as in the main line of an X-ray photoelectron spectrum (XPS). It counts from the Fermi level. For a shift from a gas, the clean face's work function is added. A shift is this line less the other, so that a positive one is a higher binding energy. Its initial-state part is the change in the depth of the shell's Kohn–Sham level without a hole, and its final-state part is the rest, which is negative where the hole is better screened. Satellites, multiplets and vibrations are left out.", "method": "Plane-wave PAW DFT in VASP 6.6.1, in r²SCAN, RPBE and PBEsol, all on that one structure, with a cutoff of 450 eV, real-space projectors, Gaussian smearing of 0.15 eV, a shifted 3×3 mesh, and the Coulomb kernel cut off across the vacuum. The PAW files are Si_GW, Co, C and F. Each energy is the difference of two self-consistent total energies, with and without the hole (ΔSCF). The hole is spherical and has no spin, and the rest of the core is frozen. The runs have no spin. The electron goes to the Fermi level. Our own classical correction, for a charge and its mirror image with the calculated dipole, takes out the repulsion of the hole's periodic images. Charges are Bader's, from critic2, and count the hole's own. They're only a rough guide to a shift, since a hole makes its atom's basin swell, and the border between two atoms of one element moves easily. So a species' gain of Bader electrons overstates what the hole draws from the slab, most of all where its atom is bonded to the surface. A bond here is a distance within about 0.4 Å of the sum of two covalent radii.", "scale": "The calculation gives only differences, so each functional is made to match one measured line of each element, which no shift depends on: C 1s at 290.84 eV in CH4 gas (as given by Wang and Chong, 2025); F 1s at 694.31 eV in HF gas (as given by Beach, 1985); Co 2p3/2 at 778.06 eV from the Fermi level in CoTe₂ (as given by Shelke et al., 2025); Si 2p3/2 at 107.1 eV in SiH4 gas (our estimate from the 107.3 eV that Ozaki et al., 2016 give for Si 2p, which we take for the doublet's centre).", "known_errors": "Our lab check was on faces of metals, clean and with atoms or small molecules. r²SCAN missed 19 measured shifts of the substrate's own top atoms by 0.07 eV on average, or 20% of their mean size (RPBE by 0.06 eV and PBEsol by 0.06 eV), and by 0.1 at most, and had the right sign in 15 of the 15 of 0.2 eV or more. It missed 34 binding energies by 0.20 eV on average, or 0.05% (RPBE by 0.26 eV and PBEsol by 0.27 eV), and by 0.7 at most. In a change of those from one species or surface to another it missed by 0.29 eV, or 23% of the changes' mean size. That met our own marks. It had no case like this one, with such a species on this sort of substrate, so these values' errors may be larger. The scale of Co is set in a metallic crystal, and carries over to other materials less well. On such scales r²SCAN's binding energies of gases were off from measurements by -0.1 to +0.1 eV for Sn, -1.2 to -0.3 eV for Ti, -1.1 to -0.3 eV for Cr, +0.3 to +0.4 eV for Fe and +0.2 to +0.9 eV for Co (at most 0.3%), and no other element was tested. A distance between such a line and another element's has that error too, and shifts between like compounds should be surer. On the molecules by which we chose the PAW files, r²SCAN's shifts differed on average from those of all-electron PySCF, whose whole core relaxes, by 0.05 eV for C (1%; 10 molecules; 0.03 eV in the final-state part alone), 0.03 eV for F (3%; 8 molecules; 0.01 eV in the final-state part alone), 0.04 eV for Co (5%; 2 molecules; 0.17 eV in the final-state part alone) and 0.18 eV for Si (7%; 6 molecules; 0.11 eV in the final-state part alone). In tests on Al, Cu or Ru, a line moved by 0.02 eV on average and 0.07 at most with the holes twice as far apart, at the same coverage (6 holes, in PBEsol); by 0.01 eV on average and 0.02 at most with a finer k-mesh (6 holes, in PBEsol); by 0.04 eV on average and 0.14 at most with a cutoff of 600 eV and exact projectors (6 holes, in r²SCAN). At the top of a tall species the holes' distance moved one by 0.11 eV. No thicker slab of a metal was tested. No shift of a surface species from a free molecule was checked against measurements, and such a one also has the error of the face's vacuum level. The lines are for this coverage, and include the field of the species in the other cells. In three PBEsol tests outside metals, a quarter of the coverage moved a line by 0.14 to 0.37 eV, or 14 to 27% of the species' change to the vacuum level. A line also depends on its structure: bonds 0.02 Å shorter moved one molecule's Hf 4f by 0.22 eV.", "substrate": {"about": "Its own lines are of a hole in a supercell of 81 atoms of the bulk crystal, at the slab's calculated lattice. The scales' crystals have lattices of their own, so even a pure metal's line can differ a little from the one that sets its scale.", "binding_energy_eV": {"Co 2p3/2": {"r²SCAN": 778.54, "RPBE": 778.61, "PBEsol": 778.59}, "Si 2p3/2": {"r²SCAN": 99.39, "RPBE": 99.5, "PBEsol": 99.58}}, "clean_face's_work_function_eV": {"r²SCAN": 5.29, "RPBE": 5.06, "PBEsol": 5.2}, "work_function_with_the_species_in_r²SCAN_eV": 5.42}, "lines": [{"line": "C 1s", "atom": "C1", "which_is": "C in CF2, bonded to 2 F, and to Si and Co of the surface", "atoms_like_it_with_itself": 1, "bond_lengths_ang": {"F": [1.35, 1.35], "surface Si": [1.94], "surface Co": [1.97]}, "height_over_the_clean_face's_outermost_heavy_atom_ang": 1.3, "binding_energy_eV": {"r²SCAN": 286.55, "RPBE": 286.55, "PBEsol": 286.76}, "shifts": [{"from": "free CF2's C bonded to 2 F", "eV": {"r²SCAN": -6.35, "RPBE": -6.27, "PBEsol": -6.16}, "initial-state_part_in_r²SCAN_eV": -0.33, "final-state_part_in_r²SCAN_eV": -6.02}], "in_r²SCAN": {"bader_charge_without_and_with_the_hole_e": [0.56, 0.02], "species'_gain_of_bader_electrons_with_the_hole": 0.95, "correction_for_the_hole's_images_already_included_eV": 0.0}}, {"line": "F 1s", "atom": "F2", "which_is": "F in CF2, bonded to C", "atoms_like_it_with_itself": 2, "bond_lengths_ang": {"C": [1.35]}, "height_over_the_clean_face's_outermost_heavy_atom_ang": 2.1, "binding_energy_eV": {"r²SCAN": 685.59, "RPBE": 685.63, "PBEsol": 685.74}, "shifts": [{"from": "free CF2's F bonded to C", "eV": {"r²SCAN": -4.61, "RPBE": -4.66, "PBEsol": -4.59}, "initial-state_part_in_r²SCAN_eV": -1.09, "final-state_part_in_r²SCAN_eV": -3.52}], "in_r²SCAN": {"bader_charge_without_and_with_the_hole_e": [-0.67, 0.01], "species'_gain_of_bader_electrons_with_the_hole": 0.65, "correction_for_the_hole's_images_already_included_eV": -0.03}}, {"line": "Co 2p3/2", "atom": "Co3", "which_is": "surface Co bonded to 7 Si, and to C of the species", "atoms_like_it_with_itself": 1, "bond_lengths_ang": {"Si": "2.26 to 2.47", "species C": [1.97]}, "height_over_the_clean_face's_outermost_heavy_atom_ang": -0.4, "binding_energy_eV": {"r²SCAN": 778.51, "RPBE": 778.56, "PBEsol": 778.57}, "shifts": [{"from": "the substrate's own line", "eV": {"r²SCAN": -0.03, "RPBE": -0.04, "PBEsol": -0.03}, "initial-state_part_in_r²SCAN_eV": 0.09, "final-state_part_in_r²SCAN_eV": -0.12}], "in_r²SCAN": {"bader_charge_without_and_with_the_hole_e": [-0.73, -0.53], "correction_for_the_hole's_images_already_included_eV": 0.0}}, {"line": "Si 2p3/2", "atom": "Si4", "which_is": "surface Si bonded to 3 Co and 2 Si, and to C of the species", "atoms_like_it_with_itself": 1, "bond_lengths_ang": {"Co": [2.24, 2.24, 2.35], "Si": [2.57, 2.62], "species C": [1.94]}, "height_over_the_clean_face's_outermost_heavy_atom_ang": 0.0, "binding_energy_eV": {"r²SCAN": 98.91, "RPBE": 99.03, "PBEsol": 99.14}, "shifts": [{"from": "the substrate's own line", "eV": {"r²SCAN": -0.48, "RPBE": -0.47, "PBEsol": -0.44}, "initial-state_part_in_r²SCAN_eV": -0.43, "final-state_part_in_r²SCAN_eV": -0.05}], "in_r²SCAN": {"bader_charge_without_and_with_the_hole_e": [0.98, 0.01], "correction_for_the_hole's_images_already_included_eV": 0.0}}], "agreement_of_the_functionals": {"shifts_whose_sign_they_agree_on": 3, "shifts_whose_sign_they_disagree_on": 0, "other_shifts_within_0.1_eV_of_zero_in_one_or_more": 1, "their_mean_span": "0.08 eV, or 3% of the shifts' mean size"}, "clean_face's_top_atoms'_binding_energies_in_r²SCAN_eV": ["Si bonded to 3 Co and 3 Si, 0.0 Å deep: 98.54", "Co bonded to 7 Si, 0.7 Å deep: 778.24", "Si bonded to 4 Co and 3 Si, 1.4 Å deep: 99.23", "Si bonded to 4 Co, 2.9 Å deep: 99.33"], "structure": {"about": "In Å, with z along the outward normal. The atoms with lines are numbered, and the rest of the species and the slab's nearest atoms follow.", "cell_ang": [[11.259, 0.0, 0.0], [-5.629, 9.75, 0.0], [0.0, 0.0, 20.0]], "atoms": ["C1 0.00 0.00 0.00", "F2 0.62 -0.88 0.82", "Co3 0.78 0.44 -1.76", "Si4 -1.23 -0.71 -1.32", "F -0.46 0.98 0.81", "Co -1.14 -2.83 -2.04", "Co -3.02 0.42 -2.04", "Si 2.69 -0.68 -1.33", "Si 0.76 2.67 -1.33", "Si 2.60 1.50 -2.76", "Si 0.74 -1.71 -2.74", "Si -1.10 1.48 -2.74", "Si 0.74 0.43 -4.23", "Si -3.05 -1.77 -2.79"]}, "run_times": ["the ground state of a slab in VASP, in PBEsol and then RPBE and then r²SCAN (84 atoms): 1,386 s on 16 vCPUs (Intel Xeon).", "a core hole of a slab in VASP, in PBEsol and then RPBE and then r²SCAN, 4 runs (84 atoms): 1,337 to 1,557 s each on 16 vCPUs (AMD EPYC, Intel Xeon)."]}